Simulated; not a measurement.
{"series": "on α-cristobalite SiO₂(101) with 4.9 single silanols per nm²: HfCl₄ loses one Cl after another, the first as it arrives from the gas", "what_changes": "the number of ligands already lost", "about": "These values are gathered from the members' own records, and the series may have further members that aren't given here. A pair of members is compared in the methods that have both. The methods disagree on it if two put it in opposite orders, each by more than any stated margin, and it's otherwise too close to tell if one is within that margin. Signs are counted likewise. A percentage is null where the mean size is within the margin. Agreement between methods doesn't show that they're right.", "quantities": [{"quantity": "the reaction energy, in eV", "methods_and_checks": ["Plane-wave PAW DFT on slabs in the DFT code, with no zero-point terms. A learned potential proposed the structures, r²SCAN+rVV10 converged them, and any other method is a single point on those. This sort of step missed our check against measurements. Against 4 measured apparent activation energies, of silanes with silica's OH and of water with Al–CH₃, with zero-point terms added, r²SCAN+rVV10 was off by 0.27 eV on average (31% of their mean size), and too low in 2. On the same structures the error was 0.26 eV (30%) in HSE06-D3(BJ), 0.28 eV (33%) in rev-vdW-DF2, 0.48 eV (56%) in RPBE. Of 5 differences over 0.3 eV between those cases, r²SCAN+rVV10 had the right sign in 3, and was off by 0.45 eV (55%) on average. One reference was measured in supercritical CO₂, and one is our slope through two measured rates. No barrier of a metal precursor, or on a nitride, was checked. As a rough test of energies, one molecule's ligand exchanges in r²SCAN+rVV10 released this share of a whole cycle's measured heat, which includes the film's condensation: 72% for Al₂O₃. RPBE has no dispersion term, so can put a state that dispersion binds, as it does a large adsorbed molecule, far too high. The methods' agreement is therefore also counted without it."], "members": [{"member": "0", "r²SCAN+rVV10": -0.65, "HSE06-D3(BJ)": -0.73, "rev-vdW-DF2": -0.51, "RPBE": 0.16, "ωB97M-V": -0.75}, {"member": "1", "r²SCAN+rVV10": 0.78, "HSE06-D3(BJ)": 0.74, "rev-vdW-DF2": 0.63, "RPBE": 0.22, "ωB97M-V": 0.76}], "agreement": {"margin": 0.03, "all methods but RPBE": {"on_each_member's_sign": {"agree": 2, "disagree": 0}, "on_each_pair's_order": {"agree": 1, "disagree": 0}}, "all methods": {"on_each_member's_sign": {"agree": 1, "disagree": 1}, "on_each_pair's_order": {"agree": 1, "disagree": 0}}, "HSE06-D3(BJ) against r²SCAN+rVV10": {"on_each_member's_sign": {"agree": 2, "disagree": 0}, "on_each_pair's_order": {"agree": 1, "disagree": 0}, "mean_difference": -0.06, "mean_absolute_difference_as_percent_of_the_mean_size": 8.4, "mean_absolute_difference_in_changes_between_members_as_percent_of_their_mean_size": 2.8}, "rev-vdW-DF2 against r²SCAN+rVV10": {"on_each_member's_sign": {"agree": 2, "disagree": 0}, "on_each_pair's_order": {"agree": 1, "disagree": 0}, "mean_difference": -0.005, "mean_absolute_difference_as_percent_of_the_mean_size": 20.3, "mean_absolute_difference_in_changes_between_members_as_percent_of_their_mean_size": 20.3}, "ωB97M-V against r²SCAN+rVV10": {"on_each_member's_sign": {"agree": 2, "disagree": 0}, "on_each_pair's_order": {"agree": 1, "disagree": 0}, "mean_difference": -0.06, "mean_absolute_difference_as_percent_of_the_mean_size": 8.4, "mean_absolute_difference_in_changes_between_members_as_percent_of_their_mean_size": 5.6}, "RPBE against r²SCAN+rVV10": {"on_each_member's_sign": {"agree": 1, "disagree": 1}, "on_each_pair's_order": {"agree": 1, "disagree": 0}, "mean_difference": 0.125, "mean_absolute_difference_as_percent_of_the_mean_size": 95.8, "mean_absolute_difference_in_changes_between_members_as_percent_of_their_mean_size": 95.8}}}]}